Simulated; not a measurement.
{"formula": "BaLaAuTeSe2", "space_group": "Cmcm", "property": "band gap", "method": {"name": "HSE06, without phonons or spin–orbit coupling, but for the values that name the coupling", "program": "dft", "known_error": "In our tests on 150 semiconductors to which it gave 1 to 4 eV, HSE06 missed the measured gap by 0.3 eV on average, and was up to about 1 eV too narrow in ionic ones."}, "notes": ["HSE06's band edges were sought on its k-mesh, at points where the ground state's bands lie at or near their edges, and where its own levels pointed to a narrower gap. So a place that symmetry doesn't fix is usually taken from those bands, and is only rough.", "The change that spin–orbit coupling makes to the gap is from HSE06 made self-consistent with it.", "In our tests on 16 gaps under 4 eV, HSE06 with the coupling was 0.2 eV narrower than measured on average, and it can be 1 eV narrower in an ionic crystal.", "Coordinates of k are in the reciprocal axes of the conventional cell."], "values": {"band_gap_eV": 1.76, "gap_type": "indirect", "valence_top_at": "Γ", "conduction_bottom_at": "near k = (0, 0.67, 0)", "least_direct_gap_eV": 1.82, "least_direct_gap_at": "near k = (0, 0.67, 0)", "band_gap_with_spin_orbit_eV": 1.65, "least_direct_gap_with_spin_orbit_eV": 1.72}, "structure": {"cell": {"a": 4.371, "b": 14.642, "c": 11.563}, "sites": [["Ba", "4c", 0, 0.2272, 0.25], ["La", "4a", 0, 0, 0], ["Au", "4c", 0, 0.5272, 0.25], ["Te", "4c", 0, 0.9084, 0.25], ["Se", "8f", 0, 0.3656, 0.5664]], "relaxed_in": "r²SCAN+rVV10", "starting_structure": "a calculated one from the Open Quantum Materials Database"}, "ground_state": {"method": "r²SCAN+rVV10", "program": "dft", "energy_above_hull_meV_per_atom": 62, "band_gap_eV": 1.41, "band_gap_with_spin_orbit_eV": 1.33, "magnetic_order": "none"}, "notes_on_the_results": {"notes": ["At their nearest, the two edges' k-points lie 0.29 Å⁻¹ apart."]}, "run_times": {"this_property": ["HSE06 single point with band energies, 2 runs (12 atoms, bands at 1 k-point): 16 s (12 k-points) and 51 s (48 k-points) on 16 vCPUs (AMD EPYC).", "HSE06+SOC single point with band energies (12 atoms, 12 k-points, bands at 1 k-point): 89 s on 32 vCPUs (AMD EPYC).", "Together these used 65 vCPU-minutes."]}}